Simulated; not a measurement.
{"formula": "MnRuO4", "space_group": "I4_1md", "property": "lattice thermal conductivity", "of": {"temperature_K": 600}, "method": {"name": "the phonons' Boltzmann equation with three-phonon, four-phonon and isotope scattering but none by electrons or spins, and wave-like tunnelling between branches, on forces from r²SCAN+U", "program": "The DFT code, phono3py 4.13 and FourPhonon 1.3, with our own scripts for the force constants", "known_error": "In our test on six metals, against the lattice's part in published calculations that have the electrons' scattering, three came within 15% and three were about 2 to 4 times too high, and four carbides and nitrides that we checked for their high values were 4 to 9 times too high."}, "notes": ["The conductivity is a mean over directions, for the perfect lattice as it is at 0 K, whether or not that survives to this temperature.", "The force constants were fitted to the forces in 118 randomly displaced supercells, without the long-range forces of Born charges, which need a gap.", "The strongest bonds set the cubic forces' share, which says little of a loosely held atom.", "The carriers' medians are weighted by the heat that each mode carries, and that of the free path needn't be the product of the other two. These medians follow whichever modes still carry the heat, so more scattering can raise them.", "Branches are counted from the lowest at each wavevector.", "The phonons' mesh has 686 wavevectors, and a listed mode's share of the heat is that of all its equivalent wavevectors together. The modes nearest Γ also stand for the longer waves that the mesh misses, so their shares, and those of the lowest frequencies, depend on the mesh.", "Tunnelling between branches is in the conductivity, and is left out of the shares of the heat and of the medians.", "The crystal is taken as perfectly ordered, and any mixing of its elements on one kind of site, as in a solid solution, would usually lower the conductivity, and greatly if their masses differ widely.", "An element's sites are numbered in the order in which the structure lists them.", "The heat capacity and the diffusivity too are the vibrations' alone.", "The supercells' electrons are smeared by 0.2 eV, which weakens any anomaly that comes from the Fermi surface.", "Wavevectors q are in the reciprocal axes of the conventional cell.", "The remaining notes are on the crystal's structure and ground state.", "r²SCAN+U can choose the wrong magnetic order, or give one to a crystal that really has none."], "caution": "Some of these results are doubtful; see the notes after them.", "values": {"conductivity_W_per_m_K": 12, "conductivity_by_axis_W_per_m_K": {"a": 11, "b": 11, "c": 15}, "isotopically_pure_conductivity_W_per_m_K": 13, "conductivity_in_100_nm_grains_W_per_m_K": 8.9, "conductivity_by_axis_within_one_100_nm_grain_W_per_m_K": {"a": 7.9, "b": 7.9, "c": 11}, "frequency_below_which_heat_is_carried_in_100_nm_grains_cm-1": {"50%": 130, "90%": 268}, "percent_of_heat_by_the_lowest_three_branches_in_100_nm_grains": 70, "lattice_thermal_diffusivity_mm2_per_s": 3.3, "isochoric_heat_capacity_MJ_per_m3_K": 3.77, "heat_carriers": {"median_free_path_nm": 26, "median_speed_km_per_s": 4.0, "median_lifetime_ps": 6.0, "percent_of_heat_capacity_that_carries_half_the_heat": 1.5}, "frequency_below_which_heat_is_carried_cm-1": {"50%": 107, "90%": 238}, "percent_of_heat_by_frequency_cm-1": {"0 to 50": 15, "50 to 100": 29, "100 to 150": 28, "150 to 200": 12, "200 to 250": 8, "250 to 300": 3, "300 to 350": 2, "over 350": 3}, "percent_of_heat_by_branch": {"1": 35, "2": 22, "3": 21, "4": 4, "5": 2, "6": 2, "7 to 36": 14}, "modes_that_carry_the_most_heat": [{"branch": 1, "at": "q = (1/7, 0, 0)", "equivalent_wavevectors": 4, "frequency_cm-1": 21, "speed_km_per_s": 2.9, "lifetime_ps": 160, "percent_of_heat": 4.0}, {"branch": 2, "at": "q = (1/7, 0, 0)", "equivalent_wavevectors": 4, "frequency_cm-1": 34, "speed_km_per_s": 4.5, "lifetime_ps": 53, "percent_of_heat": 3.2}, {"branch": 3, "at": "q = (0, 0, 1/7)", "equivalent_wavevectors": 2, "frequency_cm-1": 67, "speed_km_per_s": 8.2, "lifetime_ps": 28, "percent_of_heat": 3.1}, {"branch": 1, "at": "q = (1/7, 0, 1/7)", "equivalent_wavevectors": 8, "frequency_cm-1": 42, "speed_km_per_s": 4.2, "lifetime_ps": 31, "percent_of_heat": 3.0}, {"branch": 3, "at": "q = (1/7, 0, 1/7)", "equivalent_wavevectors": 8, "frequency_cm-1": 89, "speed_km_per_s": 8.0, "lifetime_ps": 8.1, "percent_of_heat": 2.8}, {"branch": 2, "at": "q = (1/7, 0, 1/7)", "equivalent_wavevectors": 8, "frequency_cm-1": 51, "speed_km_per_s": 4.6, "lifetime_ps": 16, "percent_of_heat": 1.9}, {"branch": 1, "at": "q = (1/7, 1/7, 1/7)", "equivalent_wavevectors": 8, "frequency_cm-1": 50, "speed_km_per_s": 3.8, "lifetime_ps": 26, "percent_of_heat": 1.8}, {"branch": 3, "at": "q = (1/7, 1/7, 1/7)", "equivalent_wavevectors": 8, "frequency_cm-1": 100, "speed_km_per_s": 7.6, "lifetime_ps": 6.1, "percent_of_heat": 1.7}], "heat_capacity_weighted_anharmonic_linewidth_percent_of_frequency": 1.8, "cubic_forces_at_classical_thermal_displacements_percent_of_harmonic": 20, "four_phonon_percent_of_heat_carrying_phonons_scattering": 5, "tunnelling_percent_of_conductivity": 5}, "structure": {"cell": {"a": 6.367, "c": 5.952}, "sites": [["Mn", "4a", 0, 0, 0], ["Ru", "4a", 0, 0, 0.499], ["O", "8b", 0, 0.1946, 0.2414], ["O", "8b", 0, 0.196, 0.7529]], "relaxed_in": "r²SCAN+U (U = 1.7 eV on Mn)", "starting_structure": "a calculated one from the Alexandria database"}, "ground_state": {"method": "r²SCAN+U", "program": "dft", "energy_above_hull_meV_per_atom": 8, "magnetic_order": "ferrimagnetic", "kind_of_order_is_decided_in_this_method": false}, "notes_on_the_results": {"notes": ["The forces are those of the ferrimagnetic state that was calculated, at 0 K. Its spins or orbitals then have less symmetry than the crystal, so the fit averages the force constants over their domains, and misses the harmonic forces by 4.6%. Heat that the spins carry is left out, and so is their scattering of phonons. That scattering would lower the lattice's part, above all where the spins are disordered.", "In r²SCAN+U the crystal has no gap, or one of under 0.1 eV. Heat that electrons carry, which is most of a good metal's, is left out, and so is their scattering of phonons. In our test, InAs, InSb and black phosphorus, whose calculated gaps are under 0.1 eV, came within 13% of their measured conductivities. Cu, TiC and θ-TaN came within 15% of the lattice's part in published calculations that have that scattering, but W was 4 times as high. Al was about 2 to 3.5 times as high as published even without it. TiN, HfN, TaC and NbC, which were checked for their high values, were 4 to 9 times as high as published lattice parts.", "The conductivity would be 6% higher without four-phonon scattering, and 1% higher in the relaxation-time approximation.", "Our own correction for the longest sound waves, which phono3py's mesh samples poorly, gives 11% of the conductivity.", "The grains' walls are taken to scatter every phonon. The conductivity in grains includes 0.63 W/(m K) of tunnelling, which was calculated again with the walls' scattering added to the modes' widths. The values by axis within one grain include tunnelling.", "Tunnelling isn't calculated again for the mean values without four-phonon scattering and with one isotope of each element, but is held at 0.63 W/(m K).", "By the fitted force constants, the lowest optical mode at Γ is 130 cm⁻¹, moving the atoms mostly perpendicular to c, with 100% of its kinetic energy on O (61% on O1 and 39% on O2); and the lowest mode of the waves that double the cell, at the zone-boundary point q = (0, 0, 1), is 119 cm⁻¹, moving the atoms mostly perpendicular to c, with 60% of its kinetic energy on Ru, 23% on Mn and 16% on O. A mode can be low because its atoms are heavy, so these shares needn't show which atom is held most loosely.", "A separate calculation of its harmonic spectrum, by frozen waves, found no imaginary mode at its own wavevectors.", "The remaining notes are on the crystal's structure and ground state.", "The magnetic order is undecided, since a last start reached a state below the one that is given, and no other orders were tried there.", "Relaxed from the opposed order's symmetrised structure and larger moments, the crystal reaches a state with opposed spins that lies 3.8 meV per Mn or Ru atom below the state that is given. That shifts atoms by up to 0.04 Å, and the gain includes any tilts or other moves that come with it.", "In its magnetic order, a distortion shifts atoms by up to 0.01 Å, which is averaged out in the structure that is given.", "The crystal comes out as a metal with its U, which suits insulators: a U favours moments, and an order of charges or orbitals that would open a gap can be missed.", "The ground state leaves out spin–orbit coupling, which is strong on Ru, and can change or remove the moments, and with them the order and any gap."]}, "run_times": {"this_property": ["Drawing of randomly displaced supercells: 2 s on 4 vCPUs (AMD EPYC).", "r²SCAN+U single point, 122 runs (spin-polarised): from 23 s (36 atoms, 45 k-points) to 3.4 min (60 atoms, 96 k-points) on 16 vCPUs, summing to 2.3 h.", "phono3py and FourPhonon, phonon Boltzmann transport with three-phonon scattering and randomly sampled four-phonon processes, after a fit of force constants to given forces (12 atoms, 686 three-phonon q-points): 2.8 min on 16 vCPUs (Intel Xeon).", "Together these used 38 vCPU-hours."]}}